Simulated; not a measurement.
{"formula": "Ba2Mg3", "space_group": "Fdd2", "property": "electric field gradients and quadrupole couplings", "method": {"name": "r²SCAN", "program": "dft", "known_error": "In our tests on 74 crystals, 83 quadrupole couplings of various elements lay typically 10% from the measured ones, and within 25% four times in five, though small ones can be far off."}, "notes": ["The gradients are for atoms at rest. Vzz is the tensor's principal value of largest size. A coupling is the size of eQVzz/h, for the isotope's tabulated quadrupole moment Q (Stone, IAEA, INDC(NDS)-0833, 2021). A site's number counts its element's sites in the structure's order."], "caution": "Some of these results are doubtful; see the notes after them.", "structure": {"cell": {"a": 11.562, "b": 19.65, "c": 6.961}, "sites": [["Ba", "16b", 0.0832, 0.203, 0], ["Mg", "8a", 0, 0, 0.247], ["Mg", "16b", 0.0834, 0.1252, 0.4962]], "relaxed_in": "r²SCAN", "starting_structure": "a calculated one from the Alexandria database"}, "values": {"sites": {"Ba": {"Vzz_1e21_V_per_m2": 5.19, "asymmetry": 0.44, "isotope": "137Ba", "quadrupole_coupling_size_MHz": 29.6, "highest_NQR_line_MHz": 15.3}, "Mg1": {"Vzz_1e21_V_per_m2": -0.38, "asymmetry": 0.74, "Vzz_axis": "at 20° to its shortest bond (to Mg)", "isotope": "25Mg", "quadrupole_coupling_size_MHz": 1.81, "highest_NQR_line_MHz": 0.501}, "Mg2": {"Vzz_1e21_V_per_m2": 0.84, "asymmetry": 0.68, "Vzz_axis": "at 71° to its shortest bond (to Mg)", "isotope": "25Mg", "quadrupole_coupling_size_MHz": 4.04, "highest_NQR_line_MHz": 1.13}}}, "ground_state": {"method": "r²SCAN", "program": "dft", "energy_above_hull_meV_per_atom": 62, "magnetic_order": "none"}, "notes_on_the_results": {"notes": ["At Ba, a coarser mesh of k-points may change the gradient by up to a quarter, or by 0.04 × 10²¹ V/m² where it is small."]}, "run_times": {"this_property": ["r²SCAN single point with electric field gradients, 2 runs (10 atoms): 19 s (480 k-points) and 32 s (980 k-points) on 16 vCPUs (AMD EPYC)."]}}